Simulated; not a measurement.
{"formula": "La2Ni3In5", "space_group": "Cmc2_1", "property": "relaxed structure and formation energy", "method": {"name": "r²SCAN", "program": "dft", "known_error": "On alloys and other crystals with few anions or none in our tests, it missed measured formation enthalpies by 0.05 eV per atom and volumes by 1.5% on average. Its competing phases and elements may have used any of our builds. Put on one zero, their energies agreed within 0.13 meV per atom in nine of ten, but about one magnetic run in fifty ended in another state."}, "notes": ["A learned potential took the relaxation's first steps, and DFT finished it. No distortion of lower symmetry was looked for, except any that an order of spins or orbitals brings, so the crystal may be unstable against one.", "The hull is built from a list of measured and predicted phases of these elements, in the same method. Most of those were relaxed by a learned potential and then loosely by DFT, which in a few left the potential's cell as it was.", "In our tests the cohesive energies of 22 transition metals missed by 0.4 eV per atom on average, and a compound carries its elements' errors in proportion.", "The states at the Fermi level are averaged over about 0.1 eV.", "A label such as La1 counts that element's sites, in the structure's order.", "The formation energy is relative to double hcp La, ferromagnetic fcc Ni and tetragonal In.", "Our list of phases has no other structure of this formula, so none was compared."], "structure": {"cell": {"a": 4.477, "b": 25.999, "c": 7.316}, "sites": [["La", "4a", 0, 0.0317, 0], ["La", "4a", 0, 0.3267, 0.1045], ["Ni", "4a", 0, 0.1094, 0.7681], ["Ni", "4a", 0, 0.2689, 0.6132], ["Ni", "4a", 0, 0.452, 0.7929], ["In", "4a", 0, 0.0941, 0.4009], ["In", "4a", 0, 0.2055, 0.9121], ["In", "4a", 0, 0.2108, 0.3089], ["In", "4a", 0, 0.3704, 0.5688], ["In", "4a", 0, 0.4507, 0.1655]], "relaxed_in": "r²SCAN", "before_relaxation": {"source": "a calculated one from the Alexandria database", "space_group": "Cmc2_1", "cell": {"a": 4.488, "b": 26.323, "c": 7.363}, "sites": [["La", "4a", 0, 0.0297, 0], ["La", "4a", 0, 0.3263, 0.1004], ["Ni", "4a", 0, 0.1098, 0.7654], ["Ni", "4a", 0, 0.2692, 0.6077], ["Ni", "4a", 0, 0.4533, 0.79], ["In", "4a", 0, 0.0949, 0.3949], ["In", "4a", 0, 0.2058, 0.9058], ["In", "4a", 0, 0.2105, 0.3051], ["In", "4a", 0, 0.3717, 0.5595], ["In", "4a", 0, 0.4496, 0.1667]]}}, "values": {"formation_energy_eV_per_atom": -0.439, "energy_above_hull_meV_per_atom": 43, "cohesive_energy_eV_per_atom": 3.82, "band_gap_eV": 0.0, "states_at_fermi_level_per_eV_per_atom": 0.62, "unenhanced_sommerfeld_coefficient_mJ_per_K2_per_mol_of_atoms": 1.47, "density_g_per_cm3": 8.02, "volume_Å3_per_atom": 21.29, "magnetic_order": "none", "dimensions_of_bonding": 3, "is_polar": true, "nearest_neighbours_Å": {"La–Ni": 2.64, "Ni–In": 2.66}, "neighbours": {"La1": "5 Ni (1 at 2.64, 2 at 3.13 and 2 at 3.41 Å), 8 In (2 at 3.30, 4 at 3.35 and 2 at 3.43 Å) and 2 La at 4.01 Å", "La2": "4 Ni (2 at 3.03 and 2 at 3.35 Å) and 10 In at 3.26 to 3.58 Å", "Ni1": "3 La (1 at 2.64 and 2 at 3.03 Å) and 6 In (4 at 2.71 to 2.83 and 2 at 3.18 Å)", "Ni2": "7 In at 2.66 to 2.76 Å and 2 La at 3.35 Å", "Ni3": "5 In at 2.66 to 2.73 Å and 4 La (2 at 3.13 and 2 at 3.41 Å)", "In1": "3 Ni (2 at 2.66 and 1 at 2.72 Å), 5 In (1 at 3.11, 2 at 3.18 and 2 at 3.43 Å) and 4 La (2 at 3.35 and 2 at 3.39 Å)", "In2": "4 Ni (1 at 2.71, 1 at 2.74 and 2 at 2.76 Å), 5 In (1 at 2.91, 2 at 3.20 and 2 at 3.21 Å) and 3 La (2 at 3.28 and 1 at 3.45 Å)", "In3": "3 Ni (1 at 2.69 and 2 at 2.71 Å), 4 In (1 at 2.91, 1 at 3.11 and 2 at 3.21 Å) and 3 La (2 at 3.26 and 1 at 3.36 Å)", "In4": "4 Ni (1 at 2.66, 1 at 2.68 and 2 at 3.18 Å, the nearest two 135° apart), 7 In at 3.20 to 3.61 Å and 3 La (2 at 3.43 and 1 at 3.58 Å)", "In5": "4 Ni (1 at 2.70, 1 at 2.73 and 2 at 2.83 Å), 2 In at 3.18 Å and 5 La (1 at 3.26, 2 at 3.30 and 2 at 3.35 Å)"}, "lowest_mixture_of_other_formulas": [{"formula": "LaNi2In2", "space_group": "C2/m", "share_of_atoms": 0.429, "formation_energy_eV_per_atom": -0.449, "structure_is_from": "Alexandria"}, {"formula": "La5Ni6In11", "space_group": "Cmmm", "share_of_atoms": 0.314, "formation_energy_eV_per_atom": -0.516, "structure_is_from": "the Materials Project"}, {"formula": "LaNiIn4", "space_group": "Cmcm", "share_of_atoms": 0.257, "formation_energy_eV_per_atom": -0.494, "structure_is_from": "the Materials Project"}], "energy_above_that_mixture_meV_per_atom": 43}, "notes_on_the_results": {"notes": ["The relaxed crystal is itself among the listed phases, one from Alexandria.", "No lower state came from starting with parallel or opposed spins."]}, "run_times": {"relaxation_and_ground_state": ["The learned potential PET-OMat, first guess at the structure, which DFT may not use (20 atoms): 20 s on 4 vCPUs (AMD EPYC).", "r²SCAN single point, 3 runs (20 atoms): from 41 s (80 k-points, light settings) to 49 s (100 k-points, light settings) on 4 vCPUs (Intel Xeon), summing to 2.2 min.", "r²SCAN single point, 9 runs: from 15 s (20 atoms, 80 k-points, spin-polarised, light settings) to 2.0 min (40 atoms, 40 k-points, spin-polarised, light settings) on 16 vCPUs, summing to 8.3 min.", "r²SCAN relaxation (20 atoms, 135 k-points, 5 steps): 55 s on 16 vCPUs (Intel Xeon).", "r²SCAN single point with band energies (20 atoms, 120 k-points, bands at 123 k-points): 1.8 min on 16 vCPUs (Intel Xeon).", "Together these used 3.1 vCPU-hours."]}}